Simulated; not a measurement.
{"formula": "ZrCu2As2", "space_group": "P-3m1", "property": "band gap", "method": {"name": "HSE06, without phonons or spin–orbit coupling", "program": "dft", "known_error": "In our tests HSE06 closed several narrow gaps, of up to 0.3 eV, and an optical one of 0.75 eV. A zero can also be false where the real crystal has a lower symmetry."}, "structure": {"cell": {"a": 3.947, "c": 6.345}, "sites": [["Zr", "1a", 0, 0, 0], ["Cu", "2d", "1/3", "2/3", 0.3609], ["As", "2d", "1/3", "2/3", 0.7512]], "relaxed_in": "r²SCAN", "starting_structure": "a calculated one from the Alexandria database"}, "values": {"band_gap_eV": 0.0}, "ground_state": {"method": "r²SCAN", "program": "dft", "energy_above_hull_meV_per_atom": 0, "band_gap_eV": 0.0, "magnetic_order": "none"}, "run_times": {"this_property": ["HSE06 single point with band energies (5 atoms, 240 k-points, bands at 5 k-points): 61 s on 16 vCPUs (AMD EPYC)."]}}